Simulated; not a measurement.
{"formula": "CaPdSb", "space_group": "Pnma", "property": "optical response and colour of a metal", "method": {"name": "r²SCAN", "program": "dft", "known_error": "In our tests on 21 metals, its reflectance near 633 nm missed the measured one by 4 percentage points in the median, but by 19 to 28 in copper, TiN and AuAl₂, and in an earlier test by 38 in VN."}, "notes": ["The spectrum is that of independent particles, without local fields or spin–orbit coupling. The free electrons' damping isn't calculated, but taken as 0.1 eV. The transitions between bands are smeared by 0.1 eV, and their lifetimes, which would smooth peaks and dips, are left out.", "A reflectance is a flat surface's at normal incidence, and the colour is that of its mirror reflection in daylight. They and ε are means over polarisations. The film is free-standing and has that mean ε, and the sunlight is AM1.5G. The sphere is far smaller than the wavelength, and a value for a range is a mean over photon energy. The dip is the lowest clear local minimum from 390 to 750 nm, and its place is only rough.", "The lowest plasmon is taken as the first energy at which ε₁ rises through zero with an ε₂ under 2, or under 5 if that zero is sharp. The strongest peak of energy loss can lie far higher. Over 8 eV ε₁ often grazes zero, so the plasmon can be many eV wide, and another zero could have counted. Its energy hasn't been tested against measurement."], "values": {"unscreened_plasma_energy_of_free_electrons_eV": 3.79, "least_unscreened_plasma_energy_over_polarisations_eV": 3.05, "polarisation_of_plasmon_and_onset": "along b", "lowest_plasmon_eV": 12.99, "interband_onset_eV": null, "reflectance_percent": {"450 nm": 38, "550 nm": 33, "633 nm": 25, "650 nm": 24}, "permittivity_at_633_nm": {"ε1": 6.1, "ε2": 5.3}, "dip_in_reflectance": {"wavelength_nm": 670, "reflectance_percent": 23}, "interband_ε2": {"0.5 eV": 28, "0.75 eV": 22, "1 eV": 13, "1.25 eV": 7.1, "1.5 eV": 5.0, "2 eV": 5.4, "3 eV": 11, "5 eV": 6.3}, "colour_CIELAB": {"L*": 64, "a*": -5, "b*": -8, "C*": 10}, "sunlight_absorbed_by_an_opaque_piece_percent": 55, "daylight_through_a_10_nm_film_percent": 45, "width_of_hyperbolic_range_eV": 0.0, "absorption_of_a_small_sphere_in_water_um2_per_um3": {"400 to 700 nm": 13, "700 to 1350 nm": 15}, "mean_interband_ε2_from_800_to_2500_nm": 14}, "structure": {"cell": {"a": 7.39, "b": 4.636, "c": 7.93}, "sites": [["Ca", "4c", 0.0053, 0.25, 0.2034], ["Pd", "4c", 0.3167, 0.25, 0.9201], ["Sb", "4c", 0.2001, 0.25, 0.5936]], "relaxed_in": "r²SCAN", "starting_structure": "a calculated one from the Materials Project"}, "ground_state": {"method": "r²SCAN", "program": "dft", "energy_above_hull_meV_per_atom": 0, "magnetic_order": "none"}, "notes_on_the_results": {"notes": ["The free electrons' plasma energy is 3.79 eV (3.0 along a, 4.6 along b and 3.5 along c). The plasmon is given for light polarised along b, where the crystal conducts best. That polarisation's ε₁ first rises through zero at 1.70 eV, but with an ε₂ of 3.7 that is too damped to count as a plasmon. With such a loss a zero counts only if its width is under a fifth of its energy, and this one's width is 0.48 eV. The lowest zero that is sharp, or has little loss, is the plasmon at 12.99 eV. By axis, the lowest plasmons are: none under 8 eV (a zero at 1.03 eV is too damped) along a, none under 8 eV (a zero at 1.70 eV is too damped) along b and 1.68 eV along c.", "Up to 8 eV, the mean ε₂ of the transitions between bands has local peaks of 12 at 3.1 eV and 6.1 at 7.3 eV. For light polarised along b, the ε₂ of the transitions between bands is already over 1 at 0.3 eV, the lowest energy that is looked at, so no onset is given. A clear window, in which it stays under 1 just above the plasmon, is looked for only where the plasmon lies under 5 eV.", "At 633 nm, by axis, ε is 9.1 + 7.9i along a, 3.8 + 3.9i along b and 5.3 + 4.1i along c. Depending on the polarisation, it reflects 33% along a, 20% along b and 22% along c, a contrast of 14 points by the unrounded values.", "Between 0.5 and 5 eV, a small sphere of it in water absorbs with its most prominent peak at 1.53 eV, where its cross-section for each volume is 27 μm² per μm³ and ε is −2.6 + 4.0i for the polarisation that absorbs most. By 5 eV that cross-section has risen further, to 72. The sphere's plasmon needs ε₁ near −3.5 and a small ε₂.", "From 4.76 eV to 5.44 eV, ε₁ is negative for one polarisation and positive for another, and that is the widest of several such stretches. But to count as hyperbolic it has to be larger in size than ε₂ in both, and no such range is 0.05 eV wide. Within that stretch it comes nearest at 5.16 eV, where ε is −1.0 + 5.4i along a, −1.2 + 5.7i along b and 0.60 + 5.7i along c."]}, "run_times": {"this_property": ["r²SCAN single point with independent-particle optics (12 atoms, 224 k-points, 112-point k-mesh for the optics, 205 bands, k·p interpolation between the k-points): 3.1 min on 4 vCPUs (AMD EPYC)."]}}